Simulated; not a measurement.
{"formula": "Cu4CrTe4", "space_group": "I-42m", "property": "electric field gradients and quadrupole couplings", "method": {"name": "r²SCAN", "program": "dft", "known_error": "In our tests on 74 crystals, none a known magnet or with a U, 83 quadrupole couplings lay typically 10% from the measured ones, but small ones can be far off, and in four salts with nearly degenerate d orbitals Fe's Mössbauer splittings were mostly 1.6 to 3 times too large."}, "notes": ["The gradients are for atoms at rest. Vzz is the tensor's principal value of largest size. A coupling is the size of eQVzz/h, for the isotope's tabulated quadrupole moment Q (Stone, IAEA, INDC(NDS)-0833, 2021). A site's number counts its element's sites in the structure's order.", "Spin–orbit coupling is left out, which can move the gradients at and beside Te. In our tests it moved some heavy elements' by next to nothing, and Bi's in Bi₂Se₃ by over half.", "The gradients are those of the magnetic state, whose order, uneven filling of the orbitals or slight distortion can give a site a gradient or an asymmetry that the structure's symmetry forbids. Where it makes a site's atoms differ, the largest is given. An NQR line leaves out the hyperfine field of that order, which would split it.", "The remaining notes are on the crystal's structure and ground state.", "r²SCAN can give a metal moments that are too large, or that the real one lacks, and can choose the wrong order."], "caution": "Some of these results are doubtful; see the notes after them.", "structure": {"cell": {"a": 5.91, "c": 12.052}, "sites": [["Cu", "4c", 0, 0.5, 0], ["Cu", "4e", 0, 0, 0.2324], ["Cr", "2a", 0, 0, 0], ["Te", "8i", 0.2372, 0.2372, 0.3738]], "relaxed_in": "r²SCAN", "starting_structure": "a calculated one from the Alexandria database"}, "values": {"sites": {"Cu1": {"Vzz_1e21_V_per_m2": -0.97, "asymmetry": 0.29, "Vzz_axis": "at right angles to c", "isotope": "63Cu", "quadrupole_coupling_size_MHz": 5.15, "highest_NQR_line_MHz": 2.61}, "Cu2": {"Vzz_1e21_V_per_m2": 0.93, "asymmetry": 0.82, "Vzz_axis": "at right angles to c", "isotope": "63Cu", "quadrupole_coupling_size_MHz": 4.95, "highest_NQR_line_MHz": 2.74}, "Cr": {"Vzz_1e21_V_per_m2": -0.08, "asymmetry": 0.0, "isotope": "53Cr", "quadrupole_coupling_size_MHz": 0.302, "highest_NQR_line_MHz": 0.151}, "Te": {"Vzz_1e21_V_per_m2": 4.54, "asymmetry": 0.55}}}, "ground_state": {"method": "r²SCAN", "program": "dft", "energy_above_hull_meV_per_atom": 85, "magnetic_order": "ferromagnetic"}, "notes_on_the_results": {"notes": ["By Löwdin's projections, Cu1's d orbitals hold 9.76 electrons, and dxy + dx²−y² − (dxz + dyz)/2 − dz² is −0.02, with z along the axis of Vzz; Cu2's d orbitals hold 9.77 electrons, and dxy + dx²−y² − (dxz + dyz)/2 − dz² is −0.05, with z along the axis of Vzz. These counts move charge from anions to cations, so they compare only between sites with like neighbours, and to about 0.03 electron. A positive imbalance makes Vzz more positive, but uneven p orbitals, which aren't counted, often outweigh it.", "At Cr and Te, a coarser mesh of k-points may change the gradient by up to a quarter, or by 0.04 × 10²¹ V/m² where it is small.", "Where the asymmetry is near 1, Vzz's sign and axis say little."]}, "run_times": {"this_property": ["r²SCAN single point with electric field gradients, 2 runs (9 atoms, spin-polarised): 60 s (972 k-points) and 88 s (2,025 k-points) on 16 vCPUs (AMD EPYC).", "r²SCAN single point (9 atoms, 576 k-points, spin-polarised): 45 s on 16 vCPUs (AMD EPYC).", "Together these used 51 vCPU-minutes."]}}